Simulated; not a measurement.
{"formula": "C4H12CaO10", "space_group": "P-1", "property": "point defect", "of": {"defect": "H vacancy", "site": ["H", "2i", 0.2825, 1.008, 0.7668]}, "method": {"name": "r²SCAN+rVV10 supercell at one k-point, searched from several starting structures in PBEsol, corrected for its size, and set against HSE06's band edges", "program": "VASP 6.6.1, with our DFT code for the band edges and the permittivity, and pydefect 0.10.1 for the correction"}, "notes": ["The remaining notes are on the crystal's structure and ground state.", "The gap in r²SCAN+rVV10 is typically 20 to 30% too narrow, by our tests."], "caution": "Some of these results are doubtful; see the notes after them.", "structure": {"cell": {"a": 6.097, "b": 8.205, "c": 10.229, "alpha": 94.67, "beta": 105.09, "gamma": 108.43}, "sites": [["Ca", "2i", 0.1491, 0.3026, 0.2263], ["H", "2i", 0.0217, 0.2542, 0.7937], ["H", "2i", 0.1827, 0.5112, 0.9313], ["H", "2i", 0.1804, 0.9419, 0.045], ["H", "2i", 0.2122, 0.8629, 0.6338], ["H", "2i", 0.2542, 0.7834, 0.0328], ["H", "2i", 0.2306, 0.0195, 0.4097], ["H", "2i", 0.2825, 1.008, 0.7668], ["H", "2i", 0.2636, 0.2613, 0.6283], ["H", "2i", 0.3315, 0.5265, 0.5684], ["H", "2i", 0.3881, 0.1937, 0.0352], ["H", "2i", 0.4726, 0.1715, 0.4435], ["H", "2i", 0.5122, 0.1589, 0.178], ["C", "2i", 0.0778, 0.369, 0.746], ["C", "2i", 0.1222, 0.6522, 0.3856], ["C", "2i", 0.3108, 0.3745, 0.7087], ["C", "2i", 0.488, 0.3566, 0.837], ["O", "2i", 0.1113, 0.8168, 0.004], ["O", "2i", 0.1185, 0.5232, 0.8348], ["O", "2i", 0.1834, 0.5222, 0.4091], ["O", "2i", 0.2168, 0.8818, 0.7303], ["O", "2i", 0.2129, 0.7997, 0.4636], ["O", "2i", 0.2978, 0.1417, 0.4013], ["O", "2i", 0.3272, 0.5137, 0.1003], ["O", "2i", 0.3541, 0.152, 0.1175], ["O", "2i", 0.416, 0.5319, 0.6668], ["O", "2i", 0.4336, 0.2099, 0.8752]], "relaxed_in": "r²SCAN+rVV10", "starting_structure": "a measured one from the Crystallography Open Database"}, "values": {"stable_charges": null, "transition_levels": null, "formation_energy_with_fermi_level_at_valence_band_top_eV": null, "formation_energy_with_fermi_level_in_mid_gap_eV": null}, "ground_state": {"method": "r²SCAN+rVV10", "program": "our DFT code", "energy_above_hull_meV_per_atom": 71, "magnetic_order": "none"}, "notes_on_the_results": {"notes": ["Charges from +3 to −1 were calculated, in a supercell of 108 atoms whose images lie 8.5 Å apart. There, at one mean-value k-point, away from Γ, VASP relaxed seven defect structures with PBEsol, and then, with r²SCAN+rVV10, the best at each charge that the defect held. A relaxation stops, often at its first step in the second functional, once it is predicted to gain under 4 meV more in the first or 8 meV in the second, and that gain is counted. One that runs out of steps may have up to 50 meV left. The size correction (after Kumagai and Oba) uses a static permittivity of 4.1 to 4.8 by axis. Of two sites it is on the one that is lowest at a charge of +1, by 0.13 eV in PBEsol. Its other charges were started only there, and on another site its levels may differ. Of the twelve sites that H has, only three were calculated.", "The band edges are HSE06's, by our DFT code, 6.1 eV apart. Aligned by the mean electrostatic potential, HSE06's valence-band top lies 0.76 eV below r²SCAN+rVV10's, and its conduction-band bottom 0.57 eV above r²SCAN+rVV10's, whose gap is 4.81 eV with the supercell's settings. Unless it is said below, a deep level stays put while those edges move, so its depth changes by that edge's shift.", "The defect's levels aren't settled, since at a charge of 0 a run didn't finish or didn't settle, and at a charge of +3 the whole cell rearranged. Started from the same rearrangement, the perfect supercell gains nothing that matters in PBEsol, so the rearrangement is the defect's own, and reaches too far for this cell.", "The study goes on without counting those runs of the defect, so none of the numbers below is settled. That leaves no calculated state at a charge of +3, though one there may be stable. It may lie far lower, so any formation energy below may be far too high, and any charge beyond those that were calculated is a guess. As the Fermi level rises through the gap, the defect's charge goes from 0 to −1. (0/−1) lies 2.90 eV above the valence-band top and 3.24 eV below the conduction-band bottom: its hole traps itself on a single O (one with 1 Ca and 2 H neighbours). That comes from the closed shell's own orbital, counted from the band edge, which avoids the self-interaction that spreads such a carrier. This level moves with that edge, so HSE06's shift is no part of its depth.", "At a charge of −1, its nearest O (at first 0.98 Å away) moves about 0.15 Å outwards, and one H and one O have formed a bond of 1.02 Å. At a charge of 0 the defect has the trapped hole. 92% of its orbital is on one O. The O's 2 bonds to H, of 0.97 to 1.02 Å, lengthen by between 0.01 and 0.65 Å, and its bond to Ca, of 2.36 Å, lengthens by 0.11 Å. Another bond of 1.62 Å, between one H and one O, shortens by 0.63 Å.", "Formation energy, not settled: 1.10 eV with the Fermi level in mid-gap (1.27 eV at the valence-band top and −1.97 eV at the conduction-band bottom), with a chemical potential, counted from the element at 0 K, of −0.57 eV for H, in equilibrium with elemental C, solid CO₂ from the Materials Project, solid CaCO₃·6H₂O from the Materials Project and solid CaCO₃ from the Materials Project. By these energies the crystal can't form from H₂ and O₂ at 1000 K and 1 bar (−0.71 eV for H and −1.10 eV for O), so, of the growths that its competing phases allow, the one that needs the least of those gases is taken, whether or not it is the best. Where the energy is below zero, the defect would form until it had moved the Fermi level. These energies put the crystal 71 meV per atom above its competing phases of other formulas, so it is taken as level with them, which narrows the chemical potentials' range or fixes them.", "At a charge of 0 the defect can capture an electron from the conduction-band bottom, which frees 3.24 eV. Its luminescence isn't settled, since its levels aren't, so these numbers are only for information. The atoms then move, by 3.1 amu^½ Å in mass-weighted distance, and give 1.60 eV to phonons, so the emission peaks at 1.64 eV. Of that relaxation, 0.38 eV is the correction for the cell's size, mostly for the ions' polarisation beyond it. The motion and its forces are only those within the cell. By the forces that set off that motion, the phonons' mean energy is 126 meV, and so the Huang–Rhys factor is 13. That makes the band 1.06 eV wide at half its height in the cold, and 1.07 eV at 300 K. The two states' parabolas cross 0.42 eV up, which is the classical barrier to capture without light. Any error in HSE06's gap passes into these energies.", "At a charge of +3 and 0 at least one starting structure didn't settle, or rearranged the whole cell, and is left out. It didn't settle on every site, so a lower one may have been missed.", "These further numbers aren't settled. A state at a charge of +3 isn't counted, since the whole cell rearranged. If it is counted, then by r²SCAN+rVV10's own states, at +3 and −1, without the trapped one, (+3/−1) lies 1.14 eV above the valence-band top.", "The remaining notes are on the crystal's structure and ground state.", "Its volume ends 5% smaller than in the measured structure from which it began. The calculation leaves out thermal and zero-point expansion."], "on_the_method": {"known_error": "This sort of defect wasn't checked systematically, but donors' levels deeper than 0.1 eV were 0.4 eV from measured ones on average, and anion vacancies' 0.6 eV; formation energies were 0.5 eV off for Schottky and Frenkel pairs, nearly all in halides, and a like calculation of neutral oxygen vacancies was 0.8 eV off."}}, "run_times": {"this_property": ["Our DFT code, r²SCAN single point, 2 runs (54 atoms): 11 s (24 k-points) and 20 s (90 k-points) on 16 vCPUs (AMD EPYC).", "Our DFT code, r²SCAN single point with band energies, 3 runs (54 atoms, 24 k-points): from 12 s (bands at 15 k-points) to 31 s (bands at 114 k-points) on 16 vCPUs (AMD EPYC), summing to 57 s.", "Our DFT code, HSE06 single point with band energies (54 atoms, 12 k-points, bands at 2 k-points): 2.6 min on 16 vCPUs (AMD EPYC).", "Our DFT code, r²SCAN single point with band energies (54 atoms, 60 k-points, bands at 4 k-points): 13 s on 16 vCPUs (AMD EPYC).", "Our DFT code, r²SCAN DFPT Γ-point phonons, permittivity and Born charges with their ground state (54 atoms, 24 k-points, further k-points of its own for the field's response): 2.2 min on 16 vCPUs (AMD EPYC).", "pydefect, finite-size charge corrections, 26 runs: 2 to 6 s each on 4 vCPUs, summing to 79 s.", "Its runs, timed or not, include those on the perfect crystal, and any on an element, but not those behind its hull of competing phases."]}}